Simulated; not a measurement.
{"formula": "BaSrCa2", "space_group": "Cmcm", "property": "orbital make-up of the electronic states", "method": {"name": "r²SCAN, with Löwdin's projections of the states", "program": "our DFT code", "known_error": "In our tests on 61 crystals, our DFT code and VASP agreed within 0.05 eV on a centre and 1 point on a share nine times in ten, but another choice of orbitals often changes a share by 10 to 60% of itself, and typically moves a centre by 0.1 eV, or by 0.3 for an early metal's d and 0.7 for a metal's p."}, "notes": ["Our DFT code projects the states on free atoms' orbitals, made orthogonal by Löwdin's method, and our own script averages over energy, so counts and shares are approximate."], "caution": "The crystal's structure or ground state is in some doubt; see the notes after the results.", "values": {"filled_shells": null, "shares_at_the_fermi_level_percent": null}, "structure": {"cell": {"a": 8.446, "b": 14.501, "c": 6.794}, "sites": [["Ba", "4c", 0, 0.1622, 0.25], ["Sr", "4c", 0, 0.6624, 0.25], ["Ca", "8g", 0.2454, 0.4184, 0.25]], "relaxed_in": "r²SCAN", "starting_structure": "a calculated one from the Alexandria database"}, "ground_state": {"method": "r²SCAN", "program": "our DFT code", "energy_above_hull_meV_per_atom": 0, "magnetic_order": "none", "kind_of_order_is_decided_in_this_method": false}, "notes_on_the_results": {"notes": ["A run for this analysis departs from the ground state's: the energy differs by over 25 meV per atom. So one of the two isn't converged, or they are in different states. For that reason its figures, which follow, don't count as the crystal's values. Filled states per atom, of the shells that this analysis covers, with their centre, and in brackets their mean energies around the 10% and the 90% mark: Ba 5p, 6.0 electrons at −14.49 eV (−14.52 to −14.44). Energies are from the Fermi level, and states are counted down to −17 eV. A shell may have gaps between its marks, and a little weight in a distant band can pull either one far out.", "A run for this analysis departs from the ground state's: the energy differs by over 25 meV per atom. So one of the two isn't converged, or they are in different states. For that reason its figures, which follow, don't count as the crystal's values. States at the Fermi level, per eV and per atom of each element: Ba 5d 0.907, Sr 4d 0.592 and Ca 3d 0.297. So the states there are 36% Ba 5d, 24% Sr 4d, 24% Ca 3d and 16% in other orbitals. The d shells of Ba, Sr and Ca are wide enough to take in part of their neighbours' states, so their shares can be too high. All the states, of both spins, per eV and atom: 0.623 at the Fermi level. Below it they average 1.186 over 0.3 eV and 0.869 over 1.5 eV, and above it 1.733 and 1.591. Averaged over about 0.1 eV, the curve that gives those means has 1.275 at its own Fermi level, so the figures at the Fermi level depend much on how the states are smeared and sampled. Within 1.5 eV of the Fermi level, and averaged over about 0.1 eV, that density is highest (2.13) at +0.30 eV, and stays above half of that from −0.42 to +0.97 eV. It is lowest (0.63) at −1.40 eV.", "The remaining notes are on the crystal's structure and ground state.", "The crystal's relaxation moved far from the starting structure.", "No moments are counted, by the atomic spheres and the net moment, but the run that gives the ground state's energy is spin-polarised, which the real crystal may not be. Its spin density's absolute value adds up to 0.60 μB per atom. Other results here may be for a state without spin. A rougher run with a net moment of 1 μB held in the primitive cell lay 42 meV per atom lower, so a state with moments probably lies lower."]}, "run_times": {"this_property": ["Our DFT code, r²SCAN single point with density of states, 8 runs (8 atoms, 810-point k-mesh for the density of states, spin-polarised): from 2.7 min (150 k-points) to 5.6 min (8×8×8 k-mesh) on 16 vCPUs (AMD EPYC), summing to 31 min.", "Of these, the runs added for the analysis of the shells (methods run: r²SCAN) used 4.3 vCPU-hours.", "Of these, the runs added for the analysis of the Fermi level (methods run: r²SCAN) used 4.1 vCPU-hours.", "A calculation may also rest on runs that weren't added for it."]}}